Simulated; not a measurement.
{"series": "Loss of OCH2CF3 from M(NMe2)3(OCH2CF3) as a radical, in the gas", "what_changes": "the central atom, M", "about": "These values are gathered from the members' own records, and the series may have further members that aren't given here. A pair of members is compared in the methods that have both. The methods disagree on it if two put it in opposite orders, each by more than any stated margin, and it's otherwise too close to tell if one is within that margin. Signs are counted likewise. A percentage is null where the mean size is within the margin. Agreement between methods doesn't show that they're right.", "quantities": [{"quantity": "the reaction's enthalpy at 298 K, in kJ/mol", "methods_and_checks": [{"for": ["Ti(NMe2)3(OCH2CF3)", "Zr(NMe2)3(OCH2CF3)", "Hf(NMe2)3(OCH2CF3)"], "about": "Single points, in Gaussian bases, on PBE0-D3(BJ) structures, with shared vibrational and spin–orbit terms. CCSD(T) is in a triple-zeta basis, with MP2's correction to quadruple zeta. A member may never have been made. The check that follows covers only the members that are marked as within it. On 30 measured transition metals' bond enthalpies (nearly all to F, Cl or methyl, and none of them to Zr or Hf), ωB97M-V is off by a mean of 18 kJ/mol (4.8%), and passes the marks that were set beforehand."}, {"for": ["Si(NMe2)3(OCH2CF3)"], "about": "Single points, in Gaussian bases, on PBE0-D3(BJ) structures, with shared vibrational and spin–orbit terms. CCSD(T) is in a triple-zeta basis, with MP2's correction to quadruple zeta. A member may never have been made. The check that follows covers only the members that are marked as within it. On 36 measured main-group bond enthalpies (nearly all to H, halogens or alkyls, and none of them to Ga or In), ωB97M-V is off by a mean of 10 kJ/mol (3.1%), and passes the marks that were set beforehand."}], "members": [{"member": "Ti(NMe2)3(OCH2CF3)", "note": "ωB97M-V's reaction energy is 36 kJ/mol below CCSD(T)'s 492 (both electronic), so the main value is unsure.", "ωB97M-V": 441.8, "PBE0-D3(BJ)": 435.6, "r²SCAN-D4": 453.2, "ωB97M(2)": 468.1, "CCSD(T)": 478.2}, {"member": "Zr(NMe2)3(OCH2CF3)", "ωB97M-V": 503.9, "PBE0-D3(BJ)": 479.2, "r²SCAN-D4": 476.6, "ωB97M(2)": 506.0, "CCSD(T)": 508.2}, {"member": "Hf(NMe2)3(OCH2CF3)", "ωB97M-V": 526.2, "PBE0-D3(BJ)": 499.6, "r²SCAN-D4": 497.8, "ωB97M(2)": 528.7, "CCSD(T)": 535.3}, {"member": "Si(NMe2)3(OCH2CF3)", "ωB97M-V": 525.5, "PBE0-D3(BJ)": 487.3, "r²SCAN-D4": 480.7, "ωB97M(2)": 524.1, "CCSD(T)": 527.2}], "agreement": {"margin": 4.0, "all methods": {"on_each_member's_sign": {"agree": 4, "disagree": 0}, "on_each_pair's_order": {"agree": 5, "disagree": 0, "too_close_to_tell": 1}}, "PBE0-D3(BJ) against ωB97M-V": {"on_each_member's_sign": {"agree": 4, "disagree": 0}, "on_each_pair's_order": {"agree": 5, "disagree": 0, "too_close_to_tell": 1}, "mean_difference": -23.9, "mean_absolute_difference_as_percent_of_the_mean_size": 4.8, "mean_absolute_difference_in_changes_between_members_as_percent_of_their_mean_size": 35.6}, "r²SCAN-D4 against ωB97M-V": {"on_each_member's_sign": {"agree": 4, "disagree": 0}, "on_each_pair's_order": {"agree": 5, "disagree": 0, "too_close_to_tell": 1}, "mean_difference": -22.3, "mean_absolute_difference_as_percent_of_the_mean_size": 5.6, "mean_absolute_difference_in_changes_between_members_as_percent_of_their_mean_size": 61.8}, "ωB97M(2) against ωB97M-V": {"on_each_member's_sign": {"agree": 4, "disagree": 0}, "on_each_pair's_order": {"agree": 5, "disagree": 0, "too_close_to_tell": 1}, "mean_difference": 7.38, "mean_absolute_difference_as_percent_of_the_mean_size": 1.6, "mean_absolute_difference_in_changes_between_members_as_percent_of_their_mean_size": 30.4}, "CCSD(T) against ωB97M-V": {"on_each_member's_sign": {"agree": 4, "disagree": 0}, "on_each_pair's_order": {"agree": 5, "disagree": 0, "too_close_to_tell": 1}, "mean_difference": 12.9, "mean_absolute_difference_as_percent_of_the_mean_size": 2.6, "mean_absolute_difference_in_changes_between_members_as_percent_of_their_mean_size": 39.6}}}, {"quantity": "the length of the bond that breaks, in Å", "methods_and_checks": ["Relaxed in PBE0-D3(BJ), in the DFT code. On 33 measured gas-phase bond lengths, PBE0-D3(BJ) is off by a mean of 0.009 Å (0.5%), and passes the marks that were set beforehand."], "members": [{"member": "Ti(NMe2)3(OCH2CF3)", "PBE0-D3(BJ)": 1.841}, {"member": "Zr(NMe2)3(OCH2CF3)", "PBE0-D3(BJ)": 1.978}, {"member": "Hf(NMe2)3(OCH2CF3)", "PBE0-D3(BJ)": 1.96}, {"member": "Si(NMe2)3(OCH2CF3)", "PBE0-D3(BJ)": 1.663}]}]}